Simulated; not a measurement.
{"formula": "HgGaPaBr6", "space_group": "P-31c", "property": "orbital make-up of the electronic states", "method": {"name": "r²SCAN+rVV10, with Löwdin's projections of the states", "program": "our DFT code", "known_error": "In our tests on 61 crystals, our DFT code and VASP agreed within 0.05 eV on a centre and 1 point on a share nine times in ten, but another choice of orbitals often changes a share by 10 to 60% of itself, and typically moves a centre by 0.1 eV, or by 0.3 for an early metal's d and 0.7 for a metal's p."}, "notes": ["Our DFT code projects the states on free atoms' orbitals, made orthogonal by Löwdin's method, and our own script averages over energy, so counts and shares are approximate.", "A shell's centre is the mean energy of the middle 80% of its filled states, over all its element's atoms, and its marks are the means around their 10% and 90% points. Its count includes its share of the bonds, so a formally empty shell has one too.", "Energies are from the valence-band top, and states are counted down to −12 eV, or −17 for Hg 5d, Ga 4s, Ga 4p, Pa 6d and Br 4p. A shell may have gaps between its marks, so its centre is a mean and needn't be a level. Weight in a distant band can pull a mark far out, and the centre too.", "In reality the 5f states of Pa are much changed by spin–orbit coupling and by correlation, which are left out, so their figures are only a rough guide.", "The shares of the highest filled and the lowest empty state are means over any states that are degenerate with them. Those within 0.3 eV can differ, since a flatter band nearby can outweigh that state.", "The d shell of Pa is wide enough to take in part of the neighbours' states, so its weight in the filled states can be too high.", "These states are calculated without spin–orbit coupling, which would split Br 4p and Hg 5d.", "The remaining notes are on the crystal's structure and ground state.", "Few compounds of Pa have been made, so a missing competing phase is likelier than usual.", "Where empty 5f levels set the gap, that in r²SCAN+rVV10 can be far narrower than a hybrid functional's, and we haven't tested it against measurement.", "With spin–orbit coupling a gap in r²SCAN+rVV10 is usually too narrow, so it needn't be nearer the real one than the gap without."], "caution": "Some of these results are doubtful; see the notes after them.", "values": {"filled_shells": {"Hg 5d": {"electrons_per_atom": 10.0, "centre_eV": -4.54, "lower_mark_eV": -4.7, "upper_mark_eV": -4.1}, "Ga 4s": {"electrons_per_atom": 1.9, "centre_eV": -3.49, "lower_mark_eV": -5.5, "upper_mark_eV": -1.0}, "Ga 4p": {"electrons_per_atom": 0.9, "centre_eV": null, "lower_mark_eV": null, "upper_mark_eV": -2.5}, "Pa 6d": {"electrons_per_atom": 2.6, "centre_eV": null, "lower_mark_eV": null, "upper_mark_eV": -2.3}, "Pa 5f": {"electrons_per_atom": 1.6, "centre_eV": -2.32, "lower_mark_eV": -3.2, "upper_mark_eV": -0.6}, "Br 4p": {"electrons_per_atom": 5.2, "centre_eV": -2.98, "lower_mark_eV": -4.3, "upper_mark_eV": -2.0}}, "shares_within_0.3_eV_of_the_valence_band_top_percent": {"Br 4p": 17, "Pa 5f": 10, "Pa 6d": 3, "Ga 4s": 1, "Ga 4p": 1, "the rest": 68}, "shares_within_0.3_eV_of_the_conduction_band_bottom_percent": {"Pa 5f": 93, "Br 4p": 5, "Ga 4p": 1, "the rest": 1}, "shares_of_the_highest_filled_state_percent": {"Br 4p": 22, "Pa 5f": 14, "Ga 4p": 2, "the rest": 62}, "shares_of_the_lowest_empty_state_percent": {"Pa 5f": 99}}, "structure": {"cell": {"a": 7.679, "c": 13.34}, "sites": [["Hg", "2b", 0, 0, 0], ["Ga", "2c", "1/3", "2/3", 0.25], ["Pa", "2d", "2/3", "1/3", 0.25], ["Br", "12i", 0.0306, 0.3927, 0.6323]], "relaxed_in": "r²SCAN+rVV10", "starting_structure": "a calculated one from the Alexandria database"}, "ground_state": {"method": "r²SCAN+rVV10", "program": "our DFT code", "energy_above_hull_meV_per_atom": 114, "magnetic_order": "none"}, "notes_on_the_results": {"notes": ["Part of Ga 4p lies far down, among the s bands, which pull its lower mark down to −15.0 eV, and can pull its centre too, which comes out at −5.11 eV, so neither is given as a value.", "Part of Pa 6d lies far down, among the s bands, which pull its lower mark down to −15.3 eV, and can pull its centre too, which comes out at −5.36 eV, so neither is given as a value.", "The rest of the states lies in shells that aren't named, such as most elements' outer s, or in no orbital, as between the atoms. At the valence-band top it is so large that the named shells are a poor description. Most metals' empty p shells aren't projected on, so their neighbours' counts and shares take in part of that weight.", "The remaining notes are on the crystal's structure and ground state.", "The crystal's relaxation moved far from the starting structure.", "The crystal's strongest bonds, judged by their lengths, formed layers before its relaxation, and now form a three-dimensional network."]}, "run_times": {"this_property": ["Our DFT code, r²SCAN+rVV10 single point with density of states (18 atoms, 75 k-points, 405-point k-mesh for the density of states): 42 s on 16 vCPUs (Intel Xeon)."]}}